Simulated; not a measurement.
{"formula": "CsRbYb2P2", "space_group": "P4mm", "property": "a calculation that gave no result", "of": {"calculation": "an absorption spectrum with spin–orbit coupling", "settings": {"gap": "HSE06", "wavelength": 589, "thickness": 500}}, "method": {"name": "an absorption spectrum with spin–orbit coupling, for the crystal as relaxed in r²SCAN+rVV10", "program": "dft"}, "notes": ["The remaining notes are on the crystal's structure and ground state.", "r²SCAN binds trivalent Yb too weakly, by about 0.6 eV for each Yb atom beyond its usual error, and divalent YbCl₂ by 0.4, in our tests against measurement. It also puts Yb's filled 4f levels too high, which narrows the gap of a compound of divalent Yb or closes it.", "The ground state's two gaps alone don't show whether spin–orbit coupling has inverted the bands.", "With spin–orbit coupling a gap in r²SCAN+rVV10 is usually too narrow, unless the bands are inverted, so it needn't be nearer the real one than the gap without."], "caution": "The crystal's structure or ground state is in some doubt; see the notes after the results.", "structure": {"cell": {"a": 4.954, "c": 7.945}, "sites": [["Cs", "1a", 0, 0, 0], ["Rb", "1b", 0.5, 0.5, 0.2464], ["Yb", "2c", 0.5, 0, 0.6214], ["P", "1a", 0, 0, 0.4483], ["P", "1b", 0.5, 0.5, 0.7971]], "relaxed_in": "r²SCAN+rVV10", "starting_structure": "a calculated one from the Open Quantum Materials Database"}, "ground_state": {"method": "r²SCAN+rVV10", "program": "dft", "energy_above_hull_meV_per_atom": 48, "magnetic_order": "none"}, "notes_on_the_results": {"notes": ["With spin–orbit coupling r²SCAN's bands have no gap, against 0.14 eV without it, and a metal's spectrum with the coupling hasn't been set up here.", "The remaining notes are on the crystal's structure and ground state.", "In r²SCAN+rVV10, a gap as narrow as this crystal's is often half the real one, or less."]}, "run_times": {"this_calculation": ["r²SCAN single point, 2 runs (6 atoms): 8 s (75 k-points) and 14 s (192 k-points) on 4 vCPUs (Intel Xeon).", "r²SCAN single point with band energies, 2 runs (6 atoms, 128 k-points): 22 s (bands at 10 k-points) and 31 s (bands at 73 k-points) on 4 vCPUs (Intel Xeon).", "r²SCAN+SOC single point with band energies (6 atoms, 72 k-points, with a search for the band edges over many further k-points): 6 s on 16 vCPUs (AMD EPYC).", "Together these used 6.6 vCPU-minutes."]}}